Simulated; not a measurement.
{"formula": "Ba2MgAu3Bi4", "space_group": "P-4m2", "property": "Bader charges", "method": {"name": "r²SCAN+rVV10, with Bader's analysis of the density", "program": "our DFT code", "known_error": "In our tests on over 100 crystals, our DFT code's and VASP's mean charges of an element differed by 0.01 e in the median, and by about 0.3 e at most, in perchlorates, where our DFT code's match a calculation with all the electrons."}, "notes": ["Sites are numbered by element in the order of the structure's list, and are given only where an element's atoms differ by 0.05 e or more.", "A Bader charge is not an oxidation state: in a salt it's usually smaller, and in an alloy it also counts how the atoms share the space.", "Our own script averages the atoms' charges, and gives any maximum of the density on a bond between two like atoms of a non-metal or metalloid to those atoms.", "Electrons between the atoms, as in an electride, count as an atom's unless the density has a maximum there.", "The values leave out spin–orbit coupling."], "structure": {"cell": {"a": 4.902, "c": 12.063}, "sites": [["Ba", "2g", 0, 0.5, 0.2538], ["Mg", "1a", 0, 0, 0], ["Au", "1b", 0.5, 0.5, 0], ["Au", "2g", 0, 0.5, 0.6341], ["Bi", "1c", 0.5, 0.5, 0.5], ["Bi", "1d", 0, 0, 0.5], ["Bi", "2g", 0, 0.5, 0.8648]], "relaxed_in": "r²SCAN+rVV10", "starting_structure": "a calculated one from the Alexandria database"}, "values": {"mean_charges_e": {"Ba": 1.33, "Mg": 1.51, "Au": -0.82, "Bi": -0.43}, "charges_of_unlike_sites_e": {"Bi1": 0.05, "Bi2": 0.03, "Bi3": -0.89}, "mean_basin_volumes_Å3": {"Ba": 28.9, "Mg": 8.2, "Au": 29.1, "Bi": 34.1}}, "ground_state": {"method": "r²SCAN+rVV10", "program": "our DFT code", "energy_above_hull_meV_per_atom": 69, "magnetic_order": "none"}, "notes_on_the_results": {"notes": ["The remaining notes are on the crystal's structure and ground state.", "Spin–orbit coupling takes the ground state's density of states at the Fermi level from 0.15 to 0.19 per eV per atom."]}, "run_times": {"this_property": ["Our DFT code, r²SCAN+rVV10 single point with Bader charges (10 atoms, 294 k-points): 39 s on 4 vCPUs (AMD EPYC)."]}}